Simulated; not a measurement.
{"formula": "La2Ni2Zn", "space_group": "P4/mbm", "property": "optical response and colour of a metal", "method": {"name": "r²SCAN", "program": "dft", "known_error": "In our tests on 21 metals, its reflectance near 633 nm missed the measured one by 4 percentage points in the median, but by 19 to 28 in copper, TiN and AuAl₂, and in an earlier test by 38 in VN."}, "notes": ["The spectrum is that of independent particles, without local fields or spin–orbit coupling. The free electrons' damping isn't calculated, but taken as 0.1 eV. The transitions between bands are smeared by 0.1 eV, and their lifetimes, which would smooth peaks and dips, are left out.", "A reflectance is a flat surface's at normal incidence, and the colour is that of its mirror reflection in daylight. They and ε are means over polarisations. The film is free-standing and has that mean ε, and the sunlight is AM1.5G. The sphere is far smaller than the wavelength, and a value for a range is a mean over photon energy.", "r²SCAN misplaces the f levels of La, so the transitions from or to them are unreliable.", "The lowest plasmon is taken as the first energy at which ε₁ rises through zero with an ε₂ under 2, or under 5 if that zero is sharp. The strongest peak of energy loss can lie far higher. Over 8 eV ε₁ often grazes zero, so the plasmon can be many eV wide, and another zero could have counted. Its energy hasn't been tested against measurement."], "caution": "The crystal's structure or ground state is in some doubt; see the notes after the results.", "structure": {"cell": {"a": 7.379, "c": 3.88}, "sites": [["La", "4g", 0.1821, 0.6821, 0], ["Ni", "4h", 0.3818, 0.8818, 0.5], ["Zn", "2b", 0, 0, 0.5]], "relaxed_in": "r²SCAN", "starting_structure": "a calculated one from the Alexandria database"}, "values": {"unscreened_plasma_energy_of_free_electrons_eV": 3.69, "least_unscreened_plasma_energy_over_polarisations_eV": 3.53, "polarisation_of_plasmon_and_onset": "along c", "lowest_plasmon_eV": 12.11, "interband_onset_eV": null, "reflectance_percent": {"450 nm": 59, "550 nm": 61, "633 nm": 61, "650 nm": 62}, "permittivity_at_633_nm": {"ε1": -5.7, "ε2": 21}, "interband_ε2": {"0.5 eV": 77, "0.75 eV": 58, "1 eV": 51, "1.25 eV": 30, "1.5 eV": 29, "2 eV": 21, "3 eV": 10, "5 eV": 6.6}, "plasmonic_quality_−ε1/ε2_at_633_nm": 0.27, "colour_CIELAB": {"L*": 82, "a*": -1, "b*": 1, "C*": 1}, "sunlight_absorbed_by_an_opaque_piece_percent": 36, "daylight_through_a_10_nm_film_percent": 22, "width_of_hyperbolic_range_eV": 0.0, "absorption_of_a_small_sphere_in_water_um2_per_um3": {"400 to 700 nm": 17, "700 to 1350 nm": 4.4}, "mean_interband_ε2_from_800_to_2500_nm": 47}, "ground_state": {"method": "r²SCAN", "program": "dft", "energy_above_hull_meV_per_atom": 25, "magnetic_order": "none"}, "notes_on_the_results": {"notes": ["The free electrons' plasma energy is 3.69 eV (3.5 across c and 4.0 along c). The plasmon is given for light polarised along c, where the crystal conducts best. That polarisation's ε₁ first rises through zero at 0.75 eV, but with an ε₂ of 44 that is too damped to count as a plasmon. The lowest zero that is sharp, or has little loss, is the plasmon at 12.11 eV.", "For light polarised along c, the ε₂ of the transitions between bands is already over 1 at 0.3 eV, the lowest energy that is looked at, so no onset is given. A clear window, in which it stays under 1 just above the plasmon, is looked for only where the plasmon lies under 5 eV.", "The absorption of a small sphere of it in water has no strong, clear peak between 0.5 and 5 eV, but rises to 82 μm² per μm³ by 5 eV. The sphere's plasmon needs ε₁ near −3.5 and a small ε₂.", "From 1.26 eV to 1.51 eV, ε₁ is negative for one polarisation and positive for another, and that is the widest of several such stretches. But to count as hyperbolic it has to be larger in size than ε₂ in both, and no such range is 0.05 eV wide. Within that stretch it comes nearest at 1.36 eV, where ε is −10 + 31i across c and 3.1 + 31i along c.", "The remaining notes are on the crystal's structure and ground state.", "Another structure of this formula, one from the Materials Project in space group Immm, lies 22 meV per atom below the crystal."]}, "run_times": {"this_property": ["r²SCAN single point with independent-particle optics (10 atoms, 300 k-points, 150-point k-mesh for the optics, 201 bands, k·p interpolation between the k-points): 3.0 min on 4 vCPUs (Intel Xeon)."]}}